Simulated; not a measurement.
{"formula": "Sc10Si3Sb3", "space_group": "P-62m", "property": "optical response and colour of a metal", "method": {"name": "r²SCAN", "program": "dft", "known_error": "In our tests on 21 metals, its reflectance near 633 nm missed the measured one by 4 percentage points in the median, but by 19 to 28 in copper, TiN and AuAl₂, and in an earlier test by 38 in VN."}, "notes": ["The spectrum is that of independent particles, without local fields or spin–orbit coupling. The free electrons' damping isn't calculated, but taken as 0.1 eV. The transitions between bands are smeared by 0.1 eV, and their lifetimes, which would smooth peaks and dips, are left out.", "A reflectance is a flat surface's at normal incidence, and the colour is that of its mirror reflection in daylight. They and ε are means over polarisations. The film is free-standing and has that mean ε, and the sunlight is AM1.5G. The sphere is far smaller than the wavelength, and a value for a range is a mean over photon energy.", "The lowest plasmon is taken as the first energy at which ε₁ rises through zero with an ε₂ under 2, or under 5 if that zero is sharp. The strongest peak of energy loss can lie far higher. Over 8 eV ε₁ often grazes zero, so the plasmon can be many eV wide, and another zero could have counted. Its energy hasn't been tested against measurement."], "structure": {"cell": {"a": 8.153, "c": 5.9}, "sites": [["Sc", "3f", 0.2444, 0, 0], ["Sc", "3g", 0.759, 0, 0.5], ["Sc", "4h", "1/3", "2/3", 0.237], ["Si", "3f", 0.6129, 0, 0], ["Sb", "3g", 0.3952, 0, 0.5]], "relaxed_in": "r²SCAN", "starting_structure": "a calculated one, made by putting other elements into a structure from the Materials Project or the Crystallography Open Database and relaxing it with the learned potential PET-OMat"}, "values": {"unscreened_plasma_energy_of_free_electrons_eV": 2.29, "least_unscreened_plasma_energy_over_polarisations_eV": 2.19, "polarisation_of_plasmon_and_onset": "along c", "lowest_plasmon_eV": 15.55, "interband_onset_eV": null, "reflectance_percent": {"450 nm": 41, "550 nm": 45, "633 nm": 48, "650 nm": 48}, "permittivity_at_633_nm": {"ε1": 4.8, "ε2": 17}, "interband_ε2": {"0.5 eV": 44, "0.75 eV": 27, "1 eV": 18, "1.25 eV": 16, "1.5 eV": 19, "2 eV": 17, "3 eV": 12, "5 eV": 10}, "colour_CIELAB": {"L*": 73, "a*": 1, "b*": 5, "C*": 5}, "sunlight_absorbed_by_an_opaque_piece_percent": 52, "daylight_through_a_10_nm_film_percent": 29, "width_of_hyperbolic_range_eV": 0.0, "absorption_of_a_small_sphere_in_water_um2_per_um3": {"400 to 700 nm": 16, "700 to 1350 nm": 5.8}, "mean_interband_ε2_from_800_to_2500_nm": 23}, "ground_state": {"method": "r²SCAN", "program": "dft", "energy_above_hull_meV_per_atom": 24, "magnetic_order": "none"}, "notes_on_the_results": {"notes": ["The free electrons' plasma energy is 2.29 eV (2.2 across c and 2.5 along c). The plasmon is given for light polarised along c, where the crystal conducts best. That polarisation's ε₁ first rises through zero at 0.54 eV, but with an ε₂ of 19 that is too damped to count as a plasmon. The lowest zero that is sharp, or has little loss, is the plasmon at 15.55 eV.", "Up to 8 eV, the mean ε₂ of the transitions between bands has a local peak of 20 at 1.4 eV. For light polarised along c, the ε₂ of the transitions between bands is already over 1 at 0.3 eV, the lowest energy that is looked at, so no onset is given. A clear window, in which it stays under 1 just above the plasmon, is looked for only where the plasmon lies under 5 eV.", "The absorption of a small sphere of it in water has no strong, clear peak between 0.5 and 5 eV, but rises to 44 μm² per μm³ by 5 eV. The sphere's plasmon needs ε₁ near −3.5 and a small ε₂.", "From 2.94 eV to 3.65 eV, ε₁ is negative for one polarisation and positive for another, and that is the widest of several such stretches. But to count as hyperbolic it has to be larger in size than ε₂ in both, and no such range is 0.05 eV wide. Within that stretch it comes nearest at 3.44 eV, where ε is 3.9 + 9.9i across c and −2.8 + 10i along c."]}, "run_times": {"this_property": ["r²SCAN single point with independent-particle optics (16 atoms, 216 k-points, 232 bands, k·p interpolation between the k-points): 2.8 min on 4 vCPUs (Intel Xeon)."]}}